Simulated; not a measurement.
{"formula": "Na3PS4", "space_group": "P-42_1c", "property": "the electronic and static permittivities, Born charges and optical vibrations at Γ", "method": {"name": "the dielectric response, starting from the crystal as relaxed in HSE06", "program": "our DFT code", "run_in": "HSE06", "as_run": ["Our DFT code calculated the response to a field and the vibrations at Γ by perturbation theory in HSE06, for the relaxed crystal. The force constants come from a coarser k-mesh than usual, and are corrected by the change that r²SCAN shows between the two."], "by_quantity": ["birefringence: HSE06, of the electrons alone, at long wavelengths; in size", "refractive index: HSE06, of the electrons alone, at long wavelengths"], "in_general": "Perturbation theory gives the electronic permittivity and, except in most magnets, the Born charges. Where it can't take the ground state's functional, another stands in. Harmonic vibrations give the ions' part. Against measurements, r²SCAN's electronic permittivity was typically 5% off (HSE06's 2%), at worst 31% high or 66% low, and the top frequency 3%. Across 120 crystals, r²SCAN's static permittivity was typically 4% off below 20, and 21% above. Our DFT code gives the electrons' response and force constants. A repeat uses VASP. Our own scripts take slopes where runs give only forces or Berry phases, impose symmetry and sum rules, find the modes, and apply Gonze and Lee's formulas."}, "notes": ["Our DFT code calculated the response to a field and the vibrations at Γ by perturbation theory in HSE06, for the relaxed crystal. The force constants come from a coarser k-mesh than usual, and are corrected by the change that r²SCAN shows between the two."], "values": {"electronic_permittivity": 3.74, "static_permittivity": 10.4, "refractive_index": 1.933, "birefringence": 0.01, "lowest_optical_vibration_at_Γ_in_cm⁻¹": 24, "highest_vibration_at_Γ_without_the_longitudinal_shift_in_cm⁻¹": 576, "highest_vibration_at_Γ_with_the_longitudinal_shift_in_cm⁻¹": 579}, "structure": {"cell": {"a": 6.974, "c": 7.118}, "sites": [["Na", "2a", 0, 0, 0], ["Na", "4d", 0, 0.5, 0.0851], ["P", "2b", 0, 0, 0.5], ["S", "8e", 0.1504, 0.189, 0.3356]], "relaxed_in": "HSE06", "starting_structure": "a measured one from the Crystallography Open Database"}, "notes_on_the_results": {"notes": ["Electronic permittivity ε∞, with the ions held: 3.75 in the plane of a and b and 3.71 along c, with a mean of 3.74. Well below the gap and above the vibrations, the mean gives a refractive index of 1.933, and the birefringence is 0.010, with the lower index for a field along c.", "Born charges in e, as means over directions: Na1 +1.23 (principal values +1.11, +1.11 and +1.48), Na2 +1.18 (principal values +1.04, +1.08 and +1.41), P +2.69, S −1.57 (principal values −2.24, −1.25 and −1.22).", "Static permittivity, with the ions free and the cell held: 10.8 in the plane of a and b and 9.69 along c, with a mean of 10.4. Of the 6.66 that the ions add to the mean, 2.24 comes from the vibration at 70 cm⁻¹ (kinetic energy 74% Na and 21% S), 1.19 from that at 83 cm⁻¹ (83% Na and 13% S) and 0.71 from that at 92 cm⁻¹ (57% S, 31% Na and 11% P). The lowest vibration that adds 0.1 or more is at 24 cm⁻¹ (66% Na and 32% S), and adds 0.13. The polar vibrations' mean frequency, weighted by what each adds and taken over inverse squares, is 81 cm⁻¹.", "Optical vibrations at Γ, without the longitudinal shift, run from 24 to 576 cm⁻¹, and number 45. The lowest one's kinetic energy is 66% Na and 32% S, and the highest one's 65% P and 34% S. With the field that a long polar wave brings, the highest frequency in any direction is 579 cm⁻¹."]}, "run_times": {"this_calculation": ["Our DFT code, HSE06 DFPT Γ-point phonons with their ground state (16 atoms, 3×3×3 k-mesh): 93 s on 32 vCPUs (AMD EPYC).", "Our DFT code, r²SCAN DFPT Γ-point phonons with their ground state, 2 runs (16 atoms): 23 s (3×3×3 k-mesh) and 44 s (48 k-points) on 16 vCPUs (Intel Xeon).", "Our DFT code, HSE06 single point (16 atoms, 3×3×3 k-mesh): 23 s on 16 vCPUs (Intel Xeon).", "Our DFT code, HSE06 DFPT permittivity and Born charges with their ground state (16 atoms, 3×3×3 k-mesh, 4×4×4 k-mesh for the field's response in a reduced basis, 8×8×8 k-mesh for the sum of the electric susceptibility, 2×2×2 k-mesh for the exact exchange in that response): 13 min on 32 vCPUs (AMD EPYC).", "Together these used 8.0 vCPU-hours."]}}